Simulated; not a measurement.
{"formula": "Bi2CuSbO6", "space_group": "P2_1/c", "property": "point defect", "of": {"defect": "Bi on Sb's site"}, "method": {"name": "r²SCAN supercell at one k-point, searched from several starting structures in PBEsol, corrected for its size, and set against HSE06's band edges", "program": "VASP 6.6.1, with our DFT code for the band edges and the permittivity, and pydefect 0.10.1 for the correction"}, "notes": ["Charges from +2 to −2 were calculated, in a supercell of 80 atoms whose images lie 11.1 Å apart. There, at one mean-value k-point, away from Γ, VASP relaxed 18 defect structures with PBEsol, and then, with r²SCAN, the best at each charge that the defect held. A relaxation stops, often at its first step in the second functional, once it is predicted to gain under 4 meV more in the first or 8 meV in the second, and that gain is counted. One that runs out of steps may have up to 50 meV left. The size correction (after Kumagai and Oba) uses a static permittivity of 26 to 196 by axis.", "The band edges are HSE06's, by our DFT code, 2.9 eV apart. Aligned by the mean electrostatic potential, HSE06's valence-band top lies 0.93 eV below r²SCAN's, and its conduction-band bottom 0.17 eV above r²SCAN's, whose gap is 1.78 eV with the supercell's settings. These values leave out spin–orbit coupling, which narrows the ground state's gap by 0.37 eV. Unless it is said below, a deep level stays put while those edges move, so its depth changes by that edge's shift.", "An electron that might trap itself beside it wasn't sought. Only the nearest neighbours are listed, so longer bonds may be left out.", "The remaining notes are on the crystal's structure and ground state.", "r²SCAN binds monovalent Cu in oxides too weakly against divalent Cu and the metal, by about 0.1 eV for each Cu atom in our test against measurement. So it makes Cu₂O unstable against CuO and Cu, though the real one is stable.", "r²SCAN puts Cu's and Ag's filled d levels too high, so such a compound's gap is typically 0.8 to 1.5 eV too narrow, and can close.", "With spin–orbit coupling a gap in r²SCAN is usually too narrow, so it needn't be nearer the real one than the gap without."], "caution": "Some of these results are doubtful; see the notes after them.", "values": {"stable_charges": null, "transition_levels": null, "formation_energy_with_fermi_level_at_valence_band_top_eV": null, "formation_energy_with_fermi_level_in_mid_gap_eV": null}, "structure": {"cell": {"a": 5.828, "b": 6.482, "c": 9.003, "beta": 126.53}, "sites": [["Bi", "4e", 0.257, 0.0576, 0.756], ["Cu", "2a", 0, 0, 0], ["Sb", "2d", 0.5, 0, 0.5], ["O", "4e", 0.1549, 0.1194, 0.4582], ["O", "4e", 0.3316, 0.7179, 0.4405], ["O", "4e", 0.362, 0.0478, 0.2347]], "relaxed_in": "r²SCAN", "starting_structure": "a calculated one from the Alexandria database"}, "ground_state": {"method": "r²SCAN", "program": "our DFT code", "energy_above_hull_meV_per_atom": 99, "magnetic_order": "none"}, "notes_on_the_results": {"notes": ["The defect's levels aren't settled, since not every starting structure settled in the search for a distortion that traps a hole there.", "What follows is what came out all the same, and none of it is settled. As the Fermi level rises through the gap, the defect's charge goes from 0 to −1, then −2. (0/−1) lies 1.06 eV above the valence-band top and 1.82 eV below the conduction-band bottom. (−1/−2) lies 1.51 eV above the valence-band top and 1.37 eV below the conduction-band bottom.", "At a charge of 0, it has 6 O at 2.25 to 2.28 Å, where Sb had 6 O at 1.97 to 2.04 Å. At a charge of −1, with one unpaired electron and 63% of the atoms' spin on four Cu, it has 6 O at 2.31 to 2.34 Å, where Sb had 6 O at 1.97 to 2.04 Å. At a charge of −2, it has 6 O at 2.32 to 2.36 Å, where Sb had 6 O at 1.97 to 2.04 Å.", "Formation energy, not settled: 0.82 eV with the Fermi level in mid-gap (1.20 eV at the valence-band top and −1.98 eV at the conduction-band bottom), under the conditions of growth that favour the defect most, with chemical potentials, counted from the elements at 0 K, of −0.92 eV for Bi and −1.88 eV for Sb, in equilibrium with elemental Cu, solid Bi₂CuO₄ from the Materials Project and solid BiSbO₄ from the Materials Project. Where the energy is below zero, the defect would form until it had moved the Fermi level. These energies put the crystal 99 meV per atom above its competing phases of other formulas, so it is taken as level with them, which narrows the chemical potentials' range or fixes them.", "At a charge of −2 the defect can capture a hole from the valence-band top, which frees 1.51 eV. Its luminescence isn't settled, since its levels aren't, so these numbers are only for information. The atoms then move, by 1.8 amu^½ Å in mass-weighted distance, and give 0.35 eV to phonons, so the emission peaks at 1.16 eV. Of that relaxation, 0.25 eV is the correction for the cell's size, mostly for the ions' polarisation beyond it. The motion and its forces are only those within the cell. By the forces that set off that motion, the phonons' mean energy is 44 meV, and so the Huang–Rhys factor is 8.0. That makes the band 0.29 eV wide at half its height in the cold, and 0.35 eV at 300 K. The two states' parabolas cross 0.96 eV up, which is the classical barrier to capture without light. Any error in HSE06's gap passes into these energies.", "Not every starting structure settled in the search for a distortion that traps a hole at a charge of 0, so a lower state at a charge of +1 may have been missed.", "These further numbers aren't settled. At a charge of +1 the search for a trapped hole found one that is bound by 0.20 eV, but its level reached the gap's other edge, where this method can't follow it. The distortion that traps the hole costs 0.33 eV, so that its light would peak at 2.34 eV."], "on_the_method": {"known_error": "This sort of defect wasn't checked systematically, but donors' levels deeper than 0.1 eV were 0.4 eV from measured ones on average, and anion vacancies' 0.6 eV; formation energies were 0.5 eV off for Schottky and Frenkel pairs, nearly all in halides, and a like calculation of neutral oxygen vacancies was 0.8 eV off."}}, "run_times": {"this_property": ["Our DFT code, r²SCAN single point (20 atoms, 36 k-points): 15 s on 4 vCPUs (AMD EPYC).", "Our DFT code, HSE06 single point with band energies (20 atoms, 36 k-points, bands at 4 k-points): 81 s on 16 vCPUs (AMD EPYC).", "Our DFT code, r²SCAN single point with band energies (20 atoms, 80 k-points, bands at 4 k-points): 35 s on 4 vCPUs (Intel Xeon).", "Our DFT code, r²SCAN DFPT Γ-point phonons, permittivity and Born charges with their ground state (20 atoms, 54 k-points, further k-points of its own for the field's response): 2.1 min on 16 vCPUs (Intel Xeon).", "Our DFT code, r²SCAN DFPT Γ-point phonons with their ground state (20 atoms, 224 k-points): 2.3 min on 16 vCPUs (AMD EPYC).", "pydefect, finite-size charge corrections, 24 runs: 2 to 4 s each on 4 vCPUs, summing to 67 s.", "Its runs, timed or not, include those on the perfect crystal, and any on an element, but not those behind its hull of competing phases."]}}